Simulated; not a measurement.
{"formula": "InAlTe3", "space_group": "Cc", "property": "electronic permittivity and Born charges", "method": {"name": "HSE06 perturbation theory, with the ions held, on the structure from r²SCAN+rVV10", "program": "dft", "known_error": "In our tests of HSE06 on 19 crystals without moments, the electronic permittivity was typically 2% from the measured one, and at worst 35% too low."}, "notes": ["The indices and the reflectance, at normal incidence, hold well below the gap and above the vibrations, and the polarisability is by Clausius and Mossotti's relation. A single permittivity is a mean over directions, and the single index and the reflectance follow from the mean electronic permittivity. The principal indices are listed lowest first, and the birefringence is their spread.", "Tensors have x along a and y in the plane of a and b, and a Born tensor is that of the atom at its site's listed position, with a row for each direction of the field. An element's sites are numbered in the structure's order.", "The structure's stability wasn't tested in HSE06.", "The values leave out spin–orbit coupling.", "The remaining notes are on the crystal's structure and ground state.", "The gap in r²SCAN+rVV10 is typically 20 to 30% too narrow, by our tests.", "With spin–orbit coupling a gap in r²SCAN+rVV10 is usually too narrow, so it needn't be nearer the real one than the gap without."], "caution": "Some of these results are doubtful; see the notes after them.", "values": {"electronic_permittivity": 7.87, "refractive_index": 2.81, "principal_refractive_indices": [2.756, 2.793, 2.867], "birefringence": 0.111, "reflectance_below_the_gap": 0.225, "electronic_polarisability_Å3_per_formula_unit": 28.2, "electronic_permittivity_tensor": [[7.66, 0, -0.19], [0, 7.8, 0], [-0.19, 0, 8.16]], "born_charges_e": [{"site": "In", "mean": 2.75, "tensor": [[2.73, 0.45, 0.07], [-0.4, 2.68, -0.21], [0.15, 0.29, 2.82]]}, {"site": "Al", "mean": 2.45, "tensor": [[2.52, 0.62, -0.09], [-0.79, 2.35, 0.09], [-0.15, -0.18, 2.47]]}, {"site": "Te1", "mean": -1.83, "tensor": [[-0.98, 0.16, 0.46], [0.14, -2.29, -0.11], [0.36, 0.06, -2.23]]}, {"site": "Te2", "mean": -1.64, "tensor": [[-2.17, 0.24, -0.22], [0.45, -1.49, 0.19], [-0.09, 0.21, -1.27]]}, {"site": "Te3", "mean": -1.72, "tensor": [[-2.1, 0.7, -0.22], [0.42, -1.26, -0.58], [-0.28, -0.75, -1.79]]}]}, "structure": {"cell": {"a": 7.405, "b": 13.027, "c": 7.349, "beta": 106.73}, "sites": [["In", "4a", 0, 0.2481, 0], ["Al", "4a", 0.0296, 0.4167, 0.5079], ["Te", "4a", 0.3629, 0.0712, 0.6335], ["Te", "4a", 0.3873, 0.4259, 0.6466], ["Te", "4a", 0.4001, 0.2603, 0.0996]], "relaxed_in": "r²SCAN+rVV10", "starting_structure": "a calculated one, made by putting other elements into a structure from the Materials Project or the Crystallography Open Database and relaxing it with the learned potential PET-OMat"}, "ground_state": {"method": "r²SCAN+rVV10", "program": "dft", "energy_above_hull_meV_per_atom": 0, "magnetic_order": "none"}, "notes_on_the_results": {"notes": ["Those differ slightly, which adds to the error of any difference between the runs, and can by itself fail a check.", "The field's first k-mesh was too coarse, so HSE06's response is from a finer one.", "Where the gap without exact exchange is narrow or closed, as it is here, HSE06's electronic permittivity can be far off."]}, "run_times": {"this_property": ["HSE06 single point (10 atoms, 18 k-points): 22 s on 16 vCPUs (Intel Xeon).", "HSE06 DFPT permittivity and Born charges with their ground state (10 atoms, 18 k-points): 10 min on 32 vCPUs (Intel Xeon).", "r²SCAN DFPT permittivity and Born charges with their ground state (10 atoms, 18 k-points): 79 s on 16 vCPUs (Intel Xeon).", "r²SCAN DFPT permittivity and Born charges with their ground state (10 atoms, 45 k-points, 5×5×5 k-mesh for the density and further k-points of its own for the field's response): 5.2 min on 4 vCPUs (Intel Xeon 6975P-C).", "HSE06 DFPT permittivity and Born charges with their ground state (10 atoms, 4×4×4 k-mesh, further k-points of its own for the field's response): 28 min on 32 vCPUs (Intel Xeon).", "Together these used 21 vCPU-hours."]}}